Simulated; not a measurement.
{"formula": "Li3Y2ScSe6", "space_group": "C2/m", "property": "spin–orbit splittings at the band edges", "method": {"name": "r²SCAN with spin–orbit coupling", "program": "dft", "known_error": "In our tests on 11 semiconductors with no atom heavier than tellurium, r²SCAN's split-off energies were typically 5% under the measured ones (in Carrier and Wei, arXiv:cond-mat/0403409), while its gaps are usually too narrow, and its spin splittings have had only one test against measurement (Sakano et al., arXiv:1205.3005)."}, "notes": ["The bands, and so the gap, were made self-consistent with spin–orbit coupling, with no atom moved.", "The crystal has an inversion, which with time reversal keeps every level twofold, so no band's spins are split.", "Coordinates of k are in the reciprocal axes of the conventional cell.", "The remaining notes are on the crystal's structure and ground state.", "The gap in r²SCAN is typically 20 to 30% too narrow, by our tests."], "structure": {"cell": {"a": 6.926, "b": 11.997, "c": 6.859, "beta": 109.61}, "sites": [["Li", "2a", 0, 0, 0], ["Li", "4g", 0, 0.3369, 0], ["Y", "4h", 0, 0.167, 0.5], ["Sc", "2d", 0, 0.5, 0.5], ["Se", "4i", 0.2609, 0, 0.7463], ["Se", "8j", 0.2433, 0.3395, 0.7487]], "relaxed_in": "r²SCAN", "starting_structure": "a calculated one from the Alexandria database"}, "values": {"r²SCAN_gap_without_the_coupling_eV": 1.83, "r²SCAN_gap_with_the_coupling_eV": 1.71, "valence_top_at": "Γ", "conduction_bottom_at": "zone-boundary point k = (0, 1, 0)", "valence_spin_splitting_meV": 0, "valence_spin_splitting_coefficient_α_eV_Å": 0, "conduction_spin_splitting_meV": 0, "conduction_spin_splitting_coefficient_α_eV_Å": 0}, "ground_state": {"method": "r²SCAN", "program": "dft", "energy_above_hull_meV_per_atom": 6, "magnetic_order": "none"}, "notes_on_the_results": {"notes": ["Without the coupling, neither edge is a threefold level that lies clear of the other bands, so no split-off energy is given."]}, "run_times": {"this_property": ["r²SCAN+SOC single point with band energies (12 atoms, 36 k-points, with a search for the band edges over many further k-points): 9 s on 16 vCPUs (AMD EPYC)."]}}